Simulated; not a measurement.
{"formula": "UNp2O6", "space_group": "Immm", "property": "band gap", "method": {"name": "HSE06, without phonons or spin–orbit coupling", "program": "dft", "known_error": "In our tests on four magnetic dioxides of actinides, HSE06 missed the measured gap by 0.3 eV on average."}, "notes": ["Whether the gap is direct is judged in the zone of the magnetic cell, which is twice as large as the crystal's primitive cell and folds its bands.", "Spin–orbit coupling, which is left out, splits a partly filled f shell, and may change this gap markedly.", "The remaining notes are on the crystal's structure and ground state.", "One compound that might be among its lowest competing phases, U₄Np₃O₁₄ (structure by analogy, space group C2/m, with 21 atoms in its primitive cell), went uncalculated, so the energy above the hull may be too low.", "A partly filled 5f shell has several states in r²SCAN, and a calculation can end in one that is up to 0.1 eV per atom above the lowest, with another gap and another ranking of the magnetic orders.", "The ground state's moments on uranium and neptunium are the spins alone, without the orbital moments that spin–orbit coupling brings. The real moments on uranium and neptunium, and their order, may be quite different, or they may vanish.", "r²SCAN puts the filled 5f levels of uranium and neptunium too high and the empty ones too low, so the real gap may be much wider than r²SCAN's, as it was by 1.5 to 2 eV in our tests of three dioxides.", "r²SCAN can choose the wrong magnetic order, or give one to a crystal that really has none."], "caution": "Some of these results are doubtful; see the notes after them.", "structure": {"cell": {"a": 3.896, "b": 5.442, "c": 11.368}, "sites": [["U", "2a", 0, 0, 0], ["Np", "4i", 0, 0, 0.3339], ["O", "4h", 0, 0.2489, 0.5], ["O", "8l", 0, 0.2488, 0.1651]], "relaxed_in": "r²SCAN", "starting_structure": "a calculated one from the Alexandria database"}, "values": {"band_gap_eV": 1.96, "gap_type": "indirect", "least_direct_gap_eV": 2.0, "band_gap_with_spin_orbit_eV": null}, "ground_state": {"method": "r²SCAN", "program": "dft", "energy_above_hull_meV_per_atom": 4, "band_gap_eV": 0.31, "band_gap_with_spin_orbit_eV": 0.31, "magnetic_order": "antiferromagnetic"}, "notes_on_the_results": {"notes": ["HSE06's state is the lower of two that were found with the d or f orbitals filled differently, by 5 meV per atom.", "HSE06 with spin–orbit coupling isn't set up here for magnets. The change that the coupling makes in r²SCAN would leave a gap of 1.95 eV, but what it does to this partly filled shell there needn't hold in HSE06.", "The remaining notes are on the crystal's structure and ground state.", "In its magnetic order, a distortion strains the crystal by up to 0.9% and shifts atoms by up to 0.02 Å, which is averaged out in the structure that is given."]}, "run_times": {"this_property": ["HSE06 single point with band energies, 2 runs (18 atoms, 30 k-points, bands at 5 k-points, spin-polarised): 19 to 37 min each on 16 vCPUs (Intel Xeon).", "PBEsol+U single point, 2 runs (18 atoms, 18 k-points, spin-polarised): 14 to 77 s each on 4 vCPUs (AMD EPYC).", "PBEsol+U search for the lowest filling of the orbitals (18 atoms, 18 k-points, spin-polarised, light settings): 3.9 min on 4 vCPUs (AMD EPYC).", "Together these used 15 vCPU-hours."]}}